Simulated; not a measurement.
{"material": "amorphous SiO₂/largely crystalline HfO₂ with an oxide layer of 50% Bi and 50% Sn, at 3.6×10¹⁴ cations/cm²", "family": "thinner and thicker dipole layers between amorphous silica and largely crystalline hafnia", "design": {"dopant": "Bi", "codopant": "Sn", "share": 50, "cations": 4}, "added_cations_1e14_per_cm2": {"Bi": 1.81, "Sn": 1.81}, "method": "Learned potentials made this structure. NEP89 quenched the two films, and PET-MAD relaxed them, and then, with every mass set to 25 u, melted the middle of the stack at 5000 K, held it at 3200 K for 4.5 ps, cooled it to 1400 K in 9 ps and then to 100 K, and relaxed it. r²SCAN at 500 eV (PAW, Γ point, dipole correction) then relaxed it for up to 12 steps, towards 0.12 eV/Å. Atoms tagged 0 stayed where the potentials put them, and those tagged 2 moved as one body. The undoped stacks' and crystalline oxides' values were calculated beforehand in the DFT code, with the same PAW files. A threshold shift is the vacuum step of a blank, which is the same stack with a layer of HfO₂, less this stack's. The blank's layer has as many cations as this one. What HSE06 adds to the blank is taken from a blank with eight. No cell was tested for whether bonds still join the silica to the hafnia.", "check_against_measurements": "At this dose the method failed its check. With La, Al and Y, mean shifts from the blank were 0.165 V off, where predicting no shift gives 0.166, though the three came out in the measured order. From the stack with no layer, which wasn't the check's zero, they were 0.05 V off. The measured values were interpolated or scaled from other doses, and the other elements and quantities are unchecked at this one. No measured shift was compared for Bi. No measured shift was compared for Sn.", "limits": "There is no silicon channel, gate metal or fixed charge, and the layer was put at the interface by hand. The potentials have no explicit long-range electrostatics. PET-MAD's energies favour large dipoles more than r²SCAN's do, so it probably exaggerates differences between layers. The slab's free faces can set its gap. The melt's height is fixed by an assumed volume for each oxide, which the added thickness mostly repeats.", "note": "This is one small glass. Its step scatters from glass to glass by 0.6 to 1.2 V, depending on the layer, so only the mean of many is a prediction. A state's shares are as the DFT code divides it among the atoms, and another division would give other shares.", "zero_of_the_shifts": "The blank only adds HfO₂ to HfO₂, which should shift nothing, yet its vacuum step lies 0.21 ± 0.05 V from that of the stack with no layer, for an unknown cause. So the zero of these shifts is unsure by about that much, and those from the blank were mostly more negative than the measured ones. This layer's mean shift is negative from the blank and positive from the stack with no layer, so the calculation doesn't show which way it moves a threshold.", "threshold_shift_of_all_cells_V": {"mean": -0.192, "standard_error": 0.061, "cells": 123, "mean_from_the_stack_with_no_layer": 0.01}, "r2SCAN": {"vacuum_step_hafnia_less_silica_eV": -2.204, "slab_gap_eV": 3.622, "highest_filled_state_shares": {"Si": 0.04, "O": 0.96, "Hf": 0.0, "Bi": 0.0, "Sn": 0.0}, "lowest_empty_state_shares": {"Si": 0.03, "O": 0.5, "Hf": 0.1, "Bi": 0.13, "Sn": 0.23}, "threshold_shift_V": 0.341, "largest_force_left_eV_per_angstrom": 0.223, "dopants": {"Bi": {"effective_coordination_number": 3.03, "oxygen_bond_angstrom": 2.13, "share_of_its_oxygens_on_Si": 0.0, "share_of_its_oxygens_on_Hf": 1.0}, "Sn": {"effective_coordination_number": 4.78, "oxygen_bond_angstrom": 2.009, "share_of_its_oxygens_on_Si": 0.8, "share_of_its_oxygens_on_Hf": 0.3}}, "Si_O_Si_bridges": 41, "oxygens_on_one_Si": 14, "O_O_bonds": 0}, "structure_from_the_learned_potentials": {"cell_angstrom": [10.5, 10.5, 28.0], "elements": "Si O Si O O O O O O Si O O O O Si Si O Si O Si O O O O Si O Si Si O O Si O O Si Si Si O O O Si O Si O O O Si Si Si Si O O O O O O O O O O O Si Si O O Si O O Si O O O O Hf O O O O O O O O O O O Hf Hf Hf O Hf O O O O O Hf Hf O O Hf O Hf O O O Hf O O O O Hf Hf O O Hf O O O O Hf Hf O O Hf Hf O O Hf O O Hf O O O Hf Hf O O O Hf O Hf O Hf O Bi Bi O O O Sn O O Sn O O", "tags": "11101010110010101110000110000110000010011010110111100110111000100001110011112122211211121222111221212222121122212221211121121112211112211221222211111111111", "positions_angstrom": [[6.703, 9.134, 10.978], [10.209, 0.722, 10.101], [2.356, 8.709, 11.526], [9.895, 1.526, 6.178], [6.1, 3.077, 12.333], [2.95, 8.216, 5.455], [4.271, 5.216, 14.971], [3.954, 6.67, 8.88], [8.774, 3.283, 12.631], [0.552, 0.801, 11.521], [7.539, 0.433, 5.409], [5.524, 9.154, 5.38], [1.467, 7.328, 11.695], [8.316, 4.594, 7.821], [1.584, 0.828, 15.29], [4.426, 3.384, 8.703], [4.278, 1.152, 11.9], [7.22, 4.587, 8.986], [1.52, 1.988, 10.809], [0.412, 2.685, 6.72], [1.203, 8.597, 7.367], [1.874, 0.763, 8.345], [1.94, 2.366, 6.304], [7.313, 6.088, 9.615], [8.05, 6.423, 11.022], [10.326, 4.081, 6.156], [7.068, 9.426, 5.851], [8.041, 10.284, 8.45], [0.317, 2.795, 8.349], [5.526, 8.494, 10.05], [6.36, 2.079, 15.754], [9.375, 7.399, 7.401], [2.1, 6.208, 6.95], [9.219, 7.242, 5.783], [4.06, 9.236, 6.11], [2.875, 1.327, 7.155], [7.712, 1.629, 14.995], [3.12, 4.274, 8.375], [8.546, 5.795, 5.458], [7.465, 3.775, 11.85], [6.204, 9.744, 12.376], [1.636, 7.568, 6.177], [0.954, 9.866, 15.435], [5.764, 4.244, 8.35], [7.615, 3.6, 10.231], [4.556, 2.735, 11.84], [8.265, 1.59, 6.286], [4.221, 8.253, 9.142], [0.512, 6.787, 10.484], [4.47, 3.116, 10.278], [7.748, 7.942, 11.41], [0.289, 7.352, 5.25], [3.415, 0.221, 6.111], [9.653, 6.083, 11.019], [2.961, 8.792, 10.02], [9.588, 9.929, 8.114], [7.364, 5.412, 12.126], [7.532, 10.133, 9.977], [10.18, 0.956, 12.838], [7.849, 1.303, 7.865], [10.303, 8.498, 8.164], [2.657, 5.803, 8.424], [1.417, 5.897, 9.487], [7.112, 9.356, 7.483], [8.732, 4.411, 6.277], [4.313, 8.902, 7.661], [8.168, 8.371, 5.249], [0.862, 1.618, 9.322], [3.477, 8.686, 12.683], [0.001, 8.107, 9.701], [4.19, 2.051, 7.801], [7.878, 3.098, 5.784], [4.289, 10.062, 17.041], [6.342, 3.273, 16.862], [0.714, 8.358, 18.868], [7.818, 8.39, 18.997], [0.78, 4.244, 22.75], [0.824, 5.816, 19.02], [4.281, 4.244, 22.75], [0.781, 9.493, 22.75], [9.533, 1.835, 20.741], [4.33, 3.209, 18.901], [9.573, 3.394, 16.94], [7.781, 9.492, 22.75], [7.79, 9.856, 17.639], [3.262, 3.315, 14.745], [6.148, 7.141, 18.609], [4.282, 9.493, 22.75], [2.416, 7.152, 18.62], [6.032, 9.81, 20.93], [6.03, 1.837, 20.741], [9.532, 9.81, 20.93], [7.667, 4.608, 15.121], [2.715, 1.264, 14.24], [0.824, 4.543, 17.14], [2.531, 8.342, 22.321], [4.278, 7.053, 22.688], [2.564, 3.385, 16.808], [9.532, 3.093, 22.323], [0.856, 3.212, 18.726], [4.282, 5.678, 21.22], [7.784, 4.244, 22.751], [7.784, 7.051, 22.691], [4.283, 1.803, 22.697], [9.532, 7.21, 18.582], [2.531, 4.562, 20.932], [2.842, 8.817, 17.56], [5.827, 8.862, 17.561], [9.532, 4.557, 20.928], [6.032, 3.093, 22.324], [9.532, 8.342, 22.322], [7.68, 0.662, 19.127], [0.782, 7.051, 22.694], [4.283, 0.431, 21.225], [2.526, 7.088, 20.737], [4.286, 6.407, 19.005], [0.782, 1.802, 22.696], [2.364, 0.824, 16.843], [7.949, 4.627, 17.222], [0.644, 9.832, 17.486], [2.533, 1.84, 20.742], [6.18, 0.846, 16.91], [9.585, 2.116, 18.617], [2.532, 3.095, 22.325], [0.843, 0.678, 19.058], [5.024, 2.238, 14.904], [2.648, 2.195, 18.532], [6.033, 4.56, 20.932], [6.032, 7.086, 20.738], [5.995, 2.205, 18.686], [7.788, 5.863, 19.032], [4.289, 0.657, 18.864], [7.831, 3.209, 18.834], [7.783, 0.428, 21.223], [0.781, 5.68, 21.221], [9.405, 8.672, 17.103], [6.494, 6.214, 16.855], [7.782, 1.801, 22.692], [0.783, 0.43, 21.224], [9.617, 5.885, 17.061], [7.784, 5.677, 21.221], [9.535, 7.086, 20.739], [6.032, 8.343, 22.32], [2.533, 9.814, 20.933], [2.5, 6.469, 14.788], [6.311, 6.054, 14.725], [4.592, 9.775, 15.121], [1.423, 9.979, 11.781], [2.052, 6.273, 16.831], [9.359, 2.187, 14.111], [9.458, 0.613, 17.291], [1.541, 4.638, 14.839], [4.482, 10.31, 13.263], [0.466, 2.038, 15.234], [3.564, 3.569, 12.797]]}, "structure_after_r2SCAN": {"cell_angstrom": [10.5, 10.5, 28.0], "elements": "Si O Si O O O O O O Si O O O O Si Si O Si O Si O O O O Si O Si Si O O Si O O Si Si Si O O O Si O Si O O O Si Si Si Si O O O O O O O O O O O Si Si O O Si O O Si O O O O Hf O O O O O O O O O O O Hf Hf Hf O Hf O O O O O Hf Hf O O Hf O Hf O O O Hf O O O O Hf Hf O O Hf O O O O Hf Hf O O Hf Hf O O Hf O O Hf O O O Hf Hf O O O Hf O Hf O Hf O Bi Bi O O O Sn O O Sn O O", "tags": "11101010110010101110000110000110000010011010110111100110111000100001110011112122211211121222111221212222121122212221211121121112211112211221222211111111111", "positions_angstrom": [[6.742, 9.085, 10.945], [10.209, 0.77, 10.138], [2.341, 8.711, 11.473], [9.895, 1.526, 6.178], [6.187, 3.073, 12.325], [2.95, 8.216, 5.455], [4.293, 5.021, 14.723], [3.954, 6.67, 8.88], [8.918, 3.245, 12.625], [0.585, 0.84, 11.541], [7.539, 0.433, 5.409], [5.524, 9.154, 5.38], [1.474, 7.313, 11.669], [8.316, 4.594, 7.821], [1.828, 0.573, 15.049], [4.426, 3.384, 8.703], [4.498, 1.065, 11.71], [7.224, 4.558, 8.983], [1.574, 1.986, 10.8], [0.412, 2.685, 6.72], [1.203, 8.597, 7.367], [1.874, 0.763, 8.345], [1.94, 2.366, 6.304], [7.304, 6.057, 9.618], [8.083, 6.382, 10.992], [10.326, 4.081, 6.156], [7.068, 9.426, 5.851], [8.041, 10.284, 8.45], [0.317, 2.795, 8.349], [5.534, 8.472, 10.04], [6.454, 1.812, 15.464], [9.375, 7.399, 7.401], [2.1, 6.208, 6.95], [9.219, 7.242, 5.783], [4.06, 9.236, 6.11], [2.875, 1.327, 7.155], [7.799, 1.427, 14.693], [3.12, 4.274, 8.375], [8.546, 5.795, 5.458], [7.596, 3.711, 11.856], [6.283, 9.64, 12.372], [1.636, 7.568, 6.177], [1.178, 9.629, 15.202], [5.764, 4.244, 8.35], [7.671, 3.583, 10.224], [4.694, 2.651, 11.76], [8.265, 1.59, 6.286], [4.226, 8.249, 9.132], [0.516, 6.769, 10.46], [4.537, 3.142, 10.258], [7.796, 7.901, 11.364], [0.289, 7.352, 5.25], [3.415, 0.221, 6.111], [9.68, 6.033, 10.996], [2.948, 8.799, 9.973], [9.588, 9.929, 8.114], [7.436, 5.366, 12.122], [7.549, 10.114, 9.973], [10.341, 1.022, 12.932], [7.849, 1.303, 7.865], [10.303, 8.498, 8.164], [2.657, 5.803, 8.424], [1.42, 5.877, 9.479], [7.112, 9.356, 7.483], [8.732, 4.411, 6.277], [4.313, 8.902, 7.661], [8.168, 8.371, 5.249], [0.875, 1.628, 9.33], [3.492, 8.657, 12.593], [-0.005, 8.092, 9.698], [4.19, 2.051, 7.801], [7.878, 3.098, 5.784], [4.445, 9.8, 16.828], [6.424, 3.026, 16.561], [0.872, 8.057, 18.597], [8.01, 8.124, 18.695], [0.957, 3.954, 22.427], [0.998, 5.519, 18.71], [4.459, 3.954, 22.427], [0.958, 9.203, 22.428], [9.71, 1.545, 20.418], [4.51, 2.959, 18.65], [9.574, 3.115, 16.201], [7.959, 9.202, 22.427], [7.953, 9.565, 17.321], [3.29, 3.045, 14.565], [6.306, 6.893, 18.318], [4.46, 9.203, 22.427], [2.567, 6.844, 18.295], [6.21, 9.52, 20.608], [6.207, 1.547, 20.418], [9.71, 9.52, 20.607], [7.661, 4.478, 14.8], [2.899, 0.948, 13.914], [0.949, 4.281, 16.673], [2.708, 8.052, 21.998], [4.456, 6.763, 22.365], [2.815, 3.304, 16.632], [9.71, 2.803, 22.0], [0.889, 2.912, 18.227], [4.459, 5.388, 20.897], [7.961, 3.954, 22.428], [7.961, 6.761, 22.368], [4.46, 1.513, 22.375], [9.701, 6.912, 18.282], [2.709, 4.272, 20.609], [2.975, 8.568, 17.333], [6.003, 8.615, 17.312], [9.71, 4.267, 20.605], [6.209, 2.803, 22.001], [9.71, 8.052, 21.999], [7.882, 0.386, 18.804], [0.959, 6.761, 22.372], [4.46, 0.141, 20.902], [2.703, 6.798, 20.414], [4.447, 6.136, 18.69], [0.96, 1.512, 22.373], [2.682, 0.632, 16.558], [8.008, 4.419, 16.835], [0.814, 9.523, 17.214], [2.711, 1.55, 20.42], [6.314, 0.597, 16.646], [9.709, 1.794, 18.276], [2.709, 2.805, 22.002], [1.001, 0.398, 18.736], [5.075, 1.939, 14.668], [2.814, 1.993, 18.24], [6.21, 4.27, 20.61], [6.21, 6.796, 20.416], [6.151, 1.948, 18.382], [7.927, 5.589, 18.717], [4.471, 0.433, 18.623], [8.052, 2.95, 18.42], [7.96, 0.138, 20.9], [0.959, 5.39, 20.898], [9.59, 8.38, 16.814], [6.609, 6.004, 16.559], [7.959, 1.511, 22.37], [0.961, 0.14, 20.901], [9.747, 5.555, 16.783], [7.961, 5.387, 20.898], [9.712, 6.796, 20.416], [6.209, 8.053, 21.998], [2.71, 9.524, 20.61], [2.556, 6.257, 14.407], [6.297, 5.909, 14.397], [4.692, 9.522, 14.942], [1.389, 9.958, 11.739], [2.077, 6.1, 16.463], [9.54, 2.276, 14.246], [9.619, 0.34, 16.921], [1.563, 4.406, 14.568], [4.555, 10.26, 13.14], [0.944, 1.936, 15.116], [3.613, 3.421, 12.679]]}, "run_times": ["melt and quench of 2 cells with the learned potential PET-MAD, 64 runs (155 atoms): 1,879 to 5,284 s each on 4 vCPUs (AMD EPYC, Intel Xeon).", "r²SCAN relaxation, 128 runs (155 atoms): 81 to 1,087 s each on 16 vCPUs (AMD EPYC, Intel Xeon).", "HSE06 single point, 4 runs (155 atoms): 502 to 830 s each on 16 vCPUs (AMD EPYC, Intel Xeon)."]}